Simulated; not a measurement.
{"formula": "Ta2FePtSn2", "space_group": "I-42d", "property": "point defect", "of": {"defect": "In on Sn's site"}, "method": {"name": "HSE06 supercell at one k-point, with the atoms held where r²SCAN left them after a search in PBEsol, and corrected for its size", "program": "VASP 6.6.1, with our DFT code for the band gap and the permittivities, and pydefect 0.10.1 for the correction"}, "notes": ["Charges from +1 to −1 were calculated, in a supercell of 60 atoms whose images lie 11.4 Å apart. There, at one mean-value k-point, away from Γ, VASP relaxed eight defect structures with PBEsol, and then, with r²SCAN, the best at each charge that the defect held. A relaxation stops, often at its first step in the second functional, once it is predicted to gain under 4 meV more in the first or 8 meV in the second, and that gain is counted. One that runs out of steps may have up to 50 meV left. The size correction (after Kumagai and Oba) uses a static permittivity of 31 to 32 by axis.", "HSE06 may make the gap of a non-magnetic compound of Fe far too wide, as it does pyrite's by over 1 eV, so levels may lie nearer one edge or both than is given.", "The remaining notes are on the crystal's structure and ground state.", "r²SCAN puts the magnetic metals Cr, Fe and Co too low in energy beside many of their compounds, so one that has been made can seem unstable, most of all where that element is among its competing phases.", "In an intermetallic compound, boride, carbide or silicide of a transition metal, the gap in r²SCAN can be too wide as well as too narrow."], "caution": "Some of these results are doubtful; see the notes after them.", "structure": {"cell": {"a": 6.107, "c": 12.094}, "sites": [["Ta", "8d", 0.2348, 0.25, 0.125], ["Fe", "4a", 0, 0, 0], ["Pt", "4b", 0, 0, 0.5], ["Sn", "8d", 0.7638, 0.25, 0.125]], "relaxed_in": "r²SCAN", "starting_structure": "a calculated one from the Open Quantum Materials Database"}, "values": {"host_band_gap_eV": 1.4, "stable_charges": null, "transition_levels": null}, "ground_state": {"method": "r²SCAN", "program": "our DFT code", "energy_above_hull_meV_per_atom": 9, "magnetic_order": "none"}, "notes_on_the_results": {"notes": ["VASP then ran HSE06 on two of the defect's structures and on the perfect cell, with the atoms held. Those are the states that were stable in r²SCAN or might become so, and the hybrid hasn't tested any other charge. The valence-band top is the perfect cell's highest level, moved by r²SCAN's step from its k-point to the true top, and the gap of 1.4 eV is HSE06's by our DFT code. These values leave out spin–orbit coupling, which narrows the ground state's gap by 0.05 eV.", "The defect seems to be neutral at every Fermi level, with no level found in the gap. No positive state was found to be stable in the gap. No negative state was found to be stable in the gap.", "Counting from the valence-band top, the study from r²SCAN's energies, in the same gap, has (0/−1) at 0.10 eV.", "At a charge of 0, with one unpaired electron, it has 2 Fe at 2.63 Å, 2 Pt at 2.70 Å and 5 Ta at 2.88 to 3.06 Å, where Sn had 2 Fe at 2.59 Å, 2 Pt at 2.69 Å and 5 Ta at 2.88 to 3.05 Å.", "At a charge of 0 the host's own atoms have taken moments in the hybrid, which the runs without spin lack. That can make it far too stable, so these levels and energies can't be trusted. This method has missed carriers that trap themselves on low-spin Co in its oxides, so it may miss one on Fe and Pt here, and a level near a band edge may in truth be deeper.", "In our runs such a defect very seldom keeps an odd electron at every Fermi level, so another stable charge and its level may well have been missed. Only the nearest neighbours are listed, so longer bonds may be left out.", "The remaining notes are on the crystal's structure and ground state.", "The crystal lies 9 meV per atom above another structure of this formula, one from our own calculations in space group R3m."], "on_the_method": {"known_error": "Only two deep acceptors' levels were checked, which were 0.06 and 0.13 eV deeper than measured."}}, "run_times": {"this_property": ["Our DFT code, r²SCAN single point (12 atoms, 75 k-points): 12 s on 4 vCPUs (AMD EPYC).", "Our DFT code, HSE06 single point with band energies (12 atoms, 75 k-points, bands at 3 k-points): 88 s on 16 vCPUs (AMD EPYC).", "Our DFT code, r²SCAN single point with band energies (12 atoms, 75 k-points, bands at 4 k-points): 9 s on 4 vCPUs (AMD EPYC).", "Our DFT code, r²SCAN DFPT Γ-point phonons, permittivity and Born charges with their ground state (12 atoms, 5×5×5 k-mesh, further k-points of its own for the field's response): 99 s on 16 vCPUs (AMD EPYC).", "pydefect, finite-size charge corrections, 8 runs: 2 to 3 s each on 4 vCPUs, summing to 17 s.", "Its runs, timed or not, include those on the perfect crystal, and the semilocal search for the defect's structures."]}}